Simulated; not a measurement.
{"series": "A molecule breaks one of a surface atom's bonds (the etchant: HF; the surface: α-cristobalite SiO₂(101) with 4.9 single silanols per nm²; the site: 1; the bond: to CH₃; the atom's end groups: (CH₃); the atom's bonds to the solid: 3)", "what_changes": "the proton's relay", "about": "These values are gathered from the members' own records, and the series may have further members that aren't given here. A pair of members is compared in the methods that have both. The methods disagree on it if two put it in opposite orders, each by more than any stated margin, and it's otherwise too close to tell if one is within that margin. Signs are counted likewise. A percentage is null where the mean size is within the margin. Agreement between methods doesn't show that they're right.", "quantities": [{"quantity": "the barrier from the lowest earlier minimum on the surface to the saddle, in eV", "methods_and_checks": ["Plane-wave PAW DFT on slabs in VASP 6.6.1, with no zero-point terms. A learned potential proposed the structures, r²SCAN+rVV10 converged them, and any other method is a single point on those. Where 17 saddles from the same search were set against experiments, mostly for small molecules on silicon and metals, r²SCAN+rVV10's energy from the gas was off by 0.38 eV on average (70% of their mean size), and too low in 16. Against seven measured activation energies of eliminations from silanes, halodisilanes and germanes in the gas, r²SCAN+rVV10 with zero-point terms was off by 0.18 eV on average (8%), and missed our mark on the changes between like reactions (0.28 eV off, or about 100% of their mean size). On those molecules ωB97M-V (7%) and CCSD(T) (5%) met our marks. The highest step of one atom's removal didn't predict the measured activation energies of eight whole etches of Si and SiO₂, and missed our mark. Three of those, all by halogens or their atoms, had a stage for which no path to a stable product was found, and the other five were off by 0.8 eV on average (about 80%). These checks, and any counts of repeated searches, are from calculations in our DFT code, another code. The quickest 26 of 28 steps that were searched afresh in both codes had the same sort of outcome, though in one a search found only a part of the path. Their r²SCAN+rVV10 barriers and other energies differed by a mean 0.018 eV (under 2%), and by at most 0.05 eV but for two reaction energies (0.13 and 0.28 eV), whose searches probably found different products. The other 2 weren't compared. RPBE has no dispersion term, so can put a state that dispersion binds, as it does a large adsorbed molecule, far too high. The methods' agreement is therefore also counted without it. A value “on a cluster” is a hybrid's on the slab, corrected to the named method on a cluster that is cut from it, and so isn't independent of that hybrid's."], "members": [{"member": "H₂O", "note": "Its own record lists a doubt.", "r²SCAN+rVV10": 2.09, "CCSD(T) on a cluster": 2.37, "HSE06-D3(BJ)": 2.27, "rev-vdW-DF2": 2.12, "RPBE": 2.47, "ωB97M-V on a cluster": 2.23}, {"member": "none", "r²SCAN+rVV10": 2.1, "CCSD(T) on a cluster": 2.42, "HSE06-D3(BJ)": 2.23, "rev-vdW-DF2": 2.06, "RPBE": 2.18, "ωB97M-V on a cluster": 2.28}], "agreement": {"margin": 0.03, "all methods but CCSD(T) on a cluster and RPBE and ωB97M-V on a cluster": {"on_each_member's_sign": {"agree": 2, "disagree": 0}, "on_each_pair's_order": {"agree": 0, "disagree": 0, "too_close_to_tell": 1}}, "all methods": {"on_each_member's_sign": {"agree": 2, "disagree": 0}, "on_each_pair's_order": {"agree": 0, "disagree": 1}}, "HSE06-D3(BJ) against r²SCAN+rVV10": {"on_each_member's_sign": {"agree": 2, "disagree": 0}, "on_each_pair's_order": {"agree": 0, "disagree": 0, "too_close_to_tell": 1}, "mean_difference": 0.155, "mean_absolute_difference_as_percent_of_the_mean_size": 7.4, "mean_absolute_difference_in_changes_between_members_as_percent_of_their_mean_size": null}, "rev-vdW-DF2 against r²SCAN+rVV10": {"on_each_member's_sign": {"agree": 2, "disagree": 0}, "on_each_pair's_order": {"agree": 0, "disagree": 0, "too_close_to_tell": 1}, "mean_difference": -0.005, "mean_absolute_difference_as_percent_of_the_mean_size": 1.7, "mean_absolute_difference_in_changes_between_members_as_percent_of_their_mean_size": null}, "CCSD(T) on a cluster against r²SCAN+rVV10": {"on_each_member's_sign": {"agree": 2, "disagree": 0}, "on_each_pair's_order": {"agree": 0, "disagree": 0, "too_close_to_tell": 1}, "mean_difference": 0.3, "mean_absolute_difference_as_percent_of_the_mean_size": 14.3, "mean_absolute_difference_in_changes_between_members_as_percent_of_their_mean_size": null}, "RPBE against r²SCAN+rVV10": {"on_each_member's_sign": {"agree": 2, "disagree": 0}, "on_each_pair's_order": {"agree": 0, "disagree": 0, "too_close_to_tell": 1}, "mean_difference": 0.23, "mean_absolute_difference_as_percent_of_the_mean_size": 11.0, "mean_absolute_difference_in_changes_between_members_as_percent_of_their_mean_size": null}, "ωB97M-V on a cluster against r²SCAN+rVV10": {"on_each_member's_sign": {"agree": 2, "disagree": 0}, "on_each_pair's_order": {"agree": 0, "disagree": 0, "too_close_to_tell": 1}, "mean_difference": 0.16, "mean_absolute_difference_as_percent_of_the_mean_size": 7.6, "mean_absolute_difference_in_changes_between_members_as_percent_of_their_mean_size": null}}}, {"quantity": "the largest rise on the whole way from the reactants to the products, any desorption included, in eV", "methods_and_checks": ["Plane-wave PAW DFT on slabs in VASP 6.6.1, with no zero-point terms. A learned potential proposed the structures, r²SCAN+rVV10 converged them, and any other method is a single point on those. Where 17 saddles from the same search were set against experiments, mostly for small molecules on silicon and metals, r²SCAN+rVV10's energy from the gas was off by 0.38 eV on average (70% of their mean size), and too low in 16. Against seven measured activation energies of eliminations from silanes, halodisilanes and germanes in the gas, r²SCAN+rVV10 with zero-point terms was off by 0.18 eV on average (8%), and missed our mark on the changes between like reactions (0.28 eV off, or about 100% of their mean size). On those molecules ωB97M-V (7%) and CCSD(T) (5%) met our marks. The highest step of one atom's removal didn't predict the measured activation energies of eight whole etches of Si and SiO₂, and missed our mark. Three of those, all by halogens or their atoms, had a stage for which no path to a stable product was found, and the other five were off by 0.8 eV on average (about 80%). These checks, and any counts of repeated searches, are from calculations in our DFT code, another code. The quickest 26 of 28 steps that were searched afresh in both codes had the same sort of outcome, though in one a search found only a part of the path. Their r²SCAN+rVV10 barriers and other energies differed by a mean 0.018 eV (under 2%), and by at most 0.05 eV but for two reaction energies (0.13 and 0.28 eV), whose searches probably found different products. The other 2 weren't compared. RPBE has no dispersion term, so can put a state that dispersion binds, as it does a large adsorbed molecule, far too high. The methods' agreement is therefore also counted without it. A value “on a cluster” is a hybrid's on the slab, corrected to the named method on a cluster that is cut from it, and so isn't independent of that hybrid's."], "members": [{"member": "H₂O", "note": "Its own record lists a doubt.", "r²SCAN+rVV10": 2.09, "CCSD(T) on a cluster": 2.37, "HSE06-D3(BJ)": 2.27, "rev-vdW-DF2": 2.12, "RPBE": 2.47, "ωB97M-V on a cluster": 2.23}, {"member": "none", "r²SCAN+rVV10": 2.1, "CCSD(T) on a cluster": 2.42, "HSE06-D3(BJ)": 2.23, "rev-vdW-DF2": 2.06, "RPBE": 2.18, "ωB97M-V on a cluster": 2.28}], "agreement": {"margin": 0.03, "all methods but CCSD(T) on a cluster and RPBE and ωB97M-V on a cluster": {"on_each_member's_sign": {"agree": 2, "disagree": 0}, "on_each_pair's_order": {"agree": 0, "disagree": 0, "too_close_to_tell": 1}}, "all methods": {"on_each_member's_sign": {"agree": 2, "disagree": 0}, "on_each_pair's_order": {"agree": 0, "disagree": 1}}, "HSE06-D3(BJ) against r²SCAN+rVV10": {"on_each_member's_sign": {"agree": 2, "disagree": 0}, "on_each_pair's_order": {"agree": 0, "disagree": 0, "too_close_to_tell": 1}, "mean_difference": 0.155, "mean_absolute_difference_as_percent_of_the_mean_size": 7.4, "mean_absolute_difference_in_changes_between_members_as_percent_of_their_mean_size": null}, "rev-vdW-DF2 against r²SCAN+rVV10": {"on_each_member's_sign": {"agree": 2, "disagree": 0}, "on_each_pair's_order": {"agree": 0, "disagree": 0, "too_close_to_tell": 1}, "mean_difference": -0.005, "mean_absolute_difference_as_percent_of_the_mean_size": 1.7, "mean_absolute_difference_in_changes_between_members_as_percent_of_their_mean_size": null}, "CCSD(T) on a cluster against r²SCAN+rVV10": {"on_each_member's_sign": {"agree": 2, "disagree": 0}, "on_each_pair's_order": {"agree": 0, "disagree": 0, "too_close_to_tell": 1}, "mean_difference": 0.3, "mean_absolute_difference_as_percent_of_the_mean_size": 14.3, "mean_absolute_difference_in_changes_between_members_as_percent_of_their_mean_size": null}, "RPBE against r²SCAN+rVV10": {"on_each_member's_sign": {"agree": 2, "disagree": 0}, "on_each_pair's_order": {"agree": 0, "disagree": 0, "too_close_to_tell": 1}, "mean_difference": 0.23, "mean_absolute_difference_as_percent_of_the_mean_size": 11.0, "mean_absolute_difference_in_changes_between_members_as_percent_of_their_mean_size": null}, "ωB97M-V on a cluster against r²SCAN+rVV10": {"on_each_member's_sign": {"agree": 2, "disagree": 0}, "on_each_pair's_order": {"agree": 0, "disagree": 0, "too_close_to_tell": 1}, "mean_difference": 0.16, "mean_absolute_difference_as_percent_of_the_mean_size": 7.6, "mean_absolute_difference_in_changes_between_members_as_percent_of_their_mean_size": null}}}, {"quantity": "the saddle's energy from the gas, in eV", "methods_and_checks": ["Plane-wave PAW DFT on slabs in VASP 6.6.1, with no zero-point terms. A learned potential proposed the structures, r²SCAN+rVV10 converged them, and any other method is a single point on those. Where 17 saddles from the same search were set against experiments, mostly for small molecules on silicon and metals, r²SCAN+rVV10's energy from the gas was off by 0.38 eV on average (70% of their mean size), and too low in 16. Against seven measured activation energies of eliminations from silanes, halodisilanes and germanes in the gas, r²SCAN+rVV10 with zero-point terms was off by 0.18 eV on average (8%), and missed our mark on the changes between like reactions (0.28 eV off, or about 100% of their mean size). On those molecules ωB97M-V (7%) and CCSD(T) (5%) met our marks. The highest step of one atom's removal didn't predict the measured activation energies of eight whole etches of Si and SiO₂, and missed our mark. Three of those, all by halogens or their atoms, had a stage for which no path to a stable product was found, and the other five were off by 0.8 eV on average (about 80%). These checks, and any counts of repeated searches, are from calculations in our DFT code, another code. The quickest 26 of 28 steps that were searched afresh in both codes had the same sort of outcome, though in one a search found only a part of the path. Their r²SCAN+rVV10 barriers and other energies differed by a mean 0.018 eV (under 2%), and by at most 0.05 eV but for two reaction energies (0.13 and 0.28 eV), whose searches probably found different products. The other 2 weren't compared. RPBE has no dispersion term, so can put a state that dispersion binds, as it does a large adsorbed molecule, far too high. The methods' agreement is therefore also counted without it. A value “on a cluster” is a hybrid's on the slab, corrected to the named method on a cluster that is cut from it, and so isn't independent of that hybrid's."], "members": [{"member": "H₂O", "note": "Its own record lists a doubt.", "r²SCAN+rVV10": 0.67, "CCSD(T) on a cluster": 1.17, "HSE06-D3(BJ)": 0.94, "rev-vdW-DF2": 0.8, "RPBE": 1.7, "ωB97M-V on a cluster": 0.97}, {"member": "none", "r²SCAN+rVV10": 1.47, "CCSD(T) on a cluster": 1.84, "HSE06-D3(BJ)": 1.65, "rev-vdW-DF2": 1.49, "RPBE": 1.88, "ωB97M-V on a cluster": 1.69}], "agreement": {"margin": 0.03, "all methods but CCSD(T) on a cluster and RPBE and ωB97M-V on a cluster": {"on_each_member's_sign": {"agree": 2, "disagree": 0}, "on_each_pair's_order": {"agree": 1, "disagree": 0}}, "all methods": {"on_each_member's_sign": {"agree": 2, "disagree": 0}, "on_each_pair's_order": {"agree": 1, "disagree": 0}}, "HSE06-D3(BJ) against r²SCAN+rVV10": {"on_each_member's_sign": {"agree": 2, "disagree": 0}, "on_each_pair's_order": {"agree": 1, "disagree": 0}, "mean_difference": 0.225, "mean_absolute_difference_as_percent_of_the_mean_size": 21.0, "mean_absolute_difference_in_changes_between_members_as_percent_of_their_mean_size": 11.2}, "rev-vdW-DF2 against r²SCAN+rVV10": {"on_each_member's_sign": {"agree": 2, "disagree": 0}, "on_each_pair's_order": {"agree": 1, "disagree": 0}, "mean_difference": 0.075, "mean_absolute_difference_as_percent_of_the_mean_size": 7.0, "mean_absolute_difference_in_changes_between_members_as_percent_of_their_mean_size": 13.7}, "CCSD(T) on a cluster against r²SCAN+rVV10": {"on_each_member's_sign": {"agree": 2, "disagree": 0}, "on_each_pair's_order": {"agree": 1, "disagree": 0}, "mean_difference": 0.435, "mean_absolute_difference_as_percent_of_the_mean_size": 40.7, "mean_absolute_difference_in_changes_between_members_as_percent_of_their_mean_size": 16.2}, "RPBE against r²SCAN+rVV10": {"on_each_member's_sign": {"agree": 2, "disagree": 0}, "on_each_pair's_order": {"agree": 1, "disagree": 0}, "mean_difference": 0.72, "mean_absolute_difference_as_percent_of_the_mean_size": 67.3, "mean_absolute_difference_in_changes_between_members_as_percent_of_their_mean_size": 77.5}, "ωB97M-V on a cluster against r²SCAN+rVV10": {"on_each_member's_sign": {"agree": 2, "disagree": 0}, "on_each_pair's_order": {"agree": 1, "disagree": 0}, "mean_difference": 0.26, "mean_absolute_difference_as_percent_of_the_mean_size": 24.3, "mean_absolute_difference_in_changes_between_members_as_percent_of_their_mean_size": 10.0}}}, {"quantity": "the adsorption energy, in eV", "methods_and_checks": ["Plane-wave PAW DFT on slabs in VASP 6.6.1, with no zero-point terms. A learned potential proposed the structures, r²SCAN+rVV10 converged them, and any other method is a single point on those. Where 17 saddles from the same search were set against experiments, mostly for small molecules on silicon and metals, r²SCAN+rVV10's energy from the gas was off by 0.38 eV on average (70% of their mean size), and too low in 16. Against seven measured activation energies of eliminations from silanes, halodisilanes and germanes in the gas, r²SCAN+rVV10 with zero-point terms was off by 0.18 eV on average (8%), and missed our mark on the changes between like reactions (0.28 eV off, or about 100% of their mean size). On those molecules ωB97M-V (7%) and CCSD(T) (5%) met our marks. The highest step of one atom's removal didn't predict the measured activation energies of eight whole etches of Si and SiO₂, and missed our mark. Three of those, all by halogens or their atoms, had a stage for which no path to a stable product was found, and the other five were off by 0.8 eV on average (about 80%). These checks, and any counts of repeated searches, are from calculations in our DFT code, another code. The quickest 26 of 28 steps that were searched afresh in both codes had the same sort of outcome, though in one a search found only a part of the path. Their r²SCAN+rVV10 barriers and other energies differed by a mean 0.018 eV (under 2%), and by at most 0.05 eV but for two reaction energies (0.13 and 0.28 eV), whose searches probably found different products. The other 2 weren't compared. RPBE has no dispersion term, so can put a state that dispersion binds, as it does a large adsorbed molecule, far too high. The methods' agreement is therefore also counted without it. A value “on a cluster” is a hybrid's on the slab, corrected to the named method on a cluster that is cut from it, and so isn't independent of that hybrid's."], "members": [{"member": "H₂O", "note": "Its own record lists a doubt.", "r²SCAN+rVV10": -1.42, "CCSD(T) on a cluster": -1.2, "HSE06-D3(BJ)": -1.33, "rev-vdW-DF2": -1.32, "RPBE": -0.77, "ωB97M-V on a cluster": -1.26}, {"member": "none", "r²SCAN+rVV10": -0.63, "CCSD(T) on a cluster": -0.58, "HSE06-D3(BJ)": -0.59, "rev-vdW-DF2": -0.57, "RPBE": -0.3, "ωB97M-V on a cluster": -0.6}], "agreement": {"margin": 0.03, "all methods but CCSD(T) on a cluster and RPBE and ωB97M-V on a cluster": {"on_each_member's_sign": {"agree": 2, "disagree": 0}, "on_each_pair's_order": {"agree": 1, "disagree": 0}}, "all methods": {"on_each_member's_sign": {"agree": 2, "disagree": 0}, "on_each_pair's_order": {"agree": 1, "disagree": 0}}, "HSE06-D3(BJ) against r²SCAN+rVV10": {"on_each_member's_sign": {"agree": 2, "disagree": 0}, "on_each_pair's_order": {"agree": 1, "disagree": 0}, "mean_difference": 0.065, "mean_absolute_difference_as_percent_of_the_mean_size": 6.3, "mean_absolute_difference_in_changes_between_members_as_percent_of_their_mean_size": 6.3}, "rev-vdW-DF2 against r²SCAN+rVV10": {"on_each_member's_sign": {"agree": 2, "disagree": 0}, "on_each_pair's_order": {"agree": 1, "disagree": 0}, "mean_difference": 0.08, "mean_absolute_difference_as_percent_of_the_mean_size": 7.8, "mean_absolute_difference_in_changes_between_members_as_percent_of_their_mean_size": 5.1}, "CCSD(T) on a cluster against r²SCAN+rVV10": {"on_each_member's_sign": {"agree": 2, "disagree": 0}, "on_each_pair's_order": {"agree": 1, "disagree": 0}, "mean_difference": 0.135, "mean_absolute_difference_as_percent_of_the_mean_size": 13.2, "mean_absolute_difference_in_changes_between_members_as_percent_of_their_mean_size": 21.5}, "RPBE against r²SCAN+rVV10": {"on_each_member's_sign": {"agree": 2, "disagree": 0}, "on_each_pair's_order": {"agree": 1, "disagree": 0}, "mean_difference": 0.49, "mean_absolute_difference_as_percent_of_the_mean_size": 47.8, "mean_absolute_difference_in_changes_between_members_as_percent_of_their_mean_size": 40.5}, "ωB97M-V on a cluster against r²SCAN+rVV10": {"on_each_member's_sign": {"agree": 2, "disagree": 0}, "on_each_pair's_order": {"agree": 1, "disagree": 0}, "mean_difference": 0.095, "mean_absolute_difference_as_percent_of_the_mean_size": 9.3, "mean_absolute_difference_in_changes_between_members_as_percent_of_their_mean_size": 16.5}}}, {"quantity": "the reaction energy, in eV", "methods_and_checks": ["Plane-wave PAW DFT on slabs in VASP 6.6.1, with no zero-point terms. A learned potential proposed the structures, r²SCAN+rVV10 converged them, and any other method is a single point on those. Where 17 saddles from the same search were set against experiments, mostly for small molecules on silicon and metals, r²SCAN+rVV10's energy from the gas was off by 0.38 eV on average (70% of their mean size), and too low in 16. Against seven measured activation energies of eliminations from silanes, halodisilanes and germanes in the gas, r²SCAN+rVV10 with zero-point terms was off by 0.18 eV on average (8%), and missed our mark on the changes between like reactions (0.28 eV off, or about 100% of their mean size). On those molecules ωB97M-V (7%) and CCSD(T) (5%) met our marks. The highest step of one atom's removal didn't predict the measured activation energies of eight whole etches of Si and SiO₂, and missed our mark. Three of those, all by halogens or their atoms, had a stage for which no path to a stable product was found, and the other five were off by 0.8 eV on average (about 80%). These checks, and any counts of repeated searches, are from calculations in our DFT code, another code. The quickest 26 of 28 steps that were searched afresh in both codes had the same sort of outcome, though in one a search found only a part of the path. Their r²SCAN+rVV10 barriers and other energies differed by a mean 0.018 eV (under 2%), and by at most 0.05 eV but for two reaction energies (0.13 and 0.28 eV), whose searches probably found different products. The other 2 weren't compared. RPBE has no dispersion term, so can put a state that dispersion binds, as it does a large adsorbed molecule, far too high. The methods' agreement is therefore also counted without it. A value “on a cluster” is a hybrid's on the slab, corrected to the named method on a cluster that is cut from it, and so isn't independent of that hybrid's. A relay comes back unchanged, so it can't change this energy. Any differences here only show which forms of the surface and the product each case's search found."], "members": [{"member": "H₂O", "note": "Its own record lists a doubt. It's to the lowest product found. The path's own is -1.41 eV in r²SCAN+rVV10.", "r²SCAN+rVV10": -1.51, "HSE06-D3(BJ)": -1.36, "rev-vdW-DF2": -1.37, "RPBE": -1.49}, {"member": "none", "note": "It's to the lowest product found. The path's own is -1.41 eV in r²SCAN+rVV10.", "r²SCAN+rVV10": -1.51, "HSE06-D3(BJ)": -1.37, "rev-vdW-DF2": -1.37, "RPBE": -1.49}], "agreement": {"margin": 0.03, "all methods but RPBE": {"on_each_member's_sign": {"agree": 2, "disagree": 0}, "on_each_pair's_order": {"agree": 0, "disagree": 0, "too_close_to_tell": 1}}, "all methods": {"on_each_member's_sign": {"agree": 2, "disagree": 0}, "on_each_pair's_order": {"agree": 0, "disagree": 0, "too_close_to_tell": 1}}, "HSE06-D3(BJ) against r²SCAN+rVV10": {"on_each_member's_sign": {"agree": 2, "disagree": 0}, "on_each_pair's_order": {"agree": 0, "disagree": 0, "too_close_to_tell": 1}, "mean_difference": 0.145, "mean_absolute_difference_as_percent_of_the_mean_size": 9.6, "mean_absolute_difference_in_changes_between_members_as_percent_of_their_mean_size": null}, "rev-vdW-DF2 against r²SCAN+rVV10": {"on_each_member's_sign": {"agree": 2, "disagree": 0}, "on_each_pair's_order": {"agree": 0, "disagree": 0, "too_close_to_tell": 1}, "mean_difference": 0.14, "mean_absolute_difference_as_percent_of_the_mean_size": 9.3, "mean_absolute_difference_in_changes_between_members_as_percent_of_their_mean_size": null}, "RPBE against r²SCAN+rVV10": {"on_each_member's_sign": {"agree": 2, "disagree": 0}, "on_each_pair's_order": {"agree": 0, "disagree": 0, "too_close_to_tell": 1}, "mean_difference": 0.02, "mean_absolute_difference_as_percent_of_the_mean_size": 1.3, "mean_absolute_difference_in_changes_between_members_as_percent_of_their_mean_size": null}}}]}